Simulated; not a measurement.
{"formula": "LaCeTaN4", "space_group": "Cmcm", "property": "band gap", "method": {"name": "HSE06, without phonons or spin–orbit coupling, but for the values that name the coupling", "program": "dft", "known_error": "In our three tests on gaps that end in an empty f level, HSE06 without spin–orbit coupling lay 0 to 1.1 eV above the measured optical gap."}, "notes": ["The change that spin–orbit coupling makes to the gap is from HSE06 made self-consistent with it.", "Coordinates of k are in the reciprocal axes of the conventional cell."], "values": {"band_gap_eV": 1.19, "gap_type": "direct", "valence_top_at": "zone-boundary point k = (0, 1, 0)", "conduction_bottom_at": "zone-boundary point k = (0, 1, 0)", "least_direct_gap_eV": 1.19, "band_gap_with_spin_orbit_eV": 1.07, "least_direct_gap_with_spin_orbit_eV": 1.07}, "structure": {"cell": {"a": 5.704, "b": 12.533, "c": 5.727}, "sites": [["La", "4c", 0, 0.1086, 0.25], ["Ce", "4c", 0, 0.3976, 0.25], ["Ta", "4c", 0, 0.7625, 0.25], ["N", "4c", 0, 0.5644, 0.25], ["N", "4c", 0, 0.9182, 0.25], ["N", "8d", 0.25, 0.25, 0]], "relaxed_in": "r²SCAN", "starting_structure": "a calculated one from the Alexandria database"}, "ground_state": {"method": "r²SCAN", "program": "dft", "energy_above_hull_meV_per_atom": 40, "band_gap_eV": 0.55, "band_gap_with_spin_orbit_eV": 0.43, "magnetic_order": "none"}, "notes_on_the_results": {"notes": ["The conduction bands are as low at Γ, to within 0.01 eV."]}, "run_times": {"this_property": ["HSE06 single point with band energies, 2 runs (14 atoms): 33 s (3×3×3 k-mesh, bands at 1 k-point) and 7.9 min (90 k-points, bands at 10 k-points) on 16 vCPUs (Intel Xeon).", "HSE06+SOC single point with band energies (14 atoms, 3×3×3 k-mesh, bands at 1 k-point): 5.9 min on 16 vCPUs (Intel Xeon).", "Together these used 3.8 vCPU-hours."]}}